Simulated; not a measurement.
{"formula": "AgCu3Cr8Se16", "space_group": "R3m", "property": "band gap", "method": {"name": "HSE06, without phonons or spin–orbit coupling", "program": "dft", "known_error": "In our tests HSE06 left no gap in two magnets that are measured to have one of about 1 eV or more."}, "notes": ["The calculation keeps the crystal's symmetry, so it could miss a gap that needs orbitals or charges to order, or atoms to pair.", "The remaining notes are on the crystal's structure and ground state.", "Without a U, r²SCAN can turn an insulating sulfide or selenide with moments into a metal, as r²SCAN did GaV₄S₈ in our tests, though most such metals had no gap in HSE06 either.", "r²SCAN can give a metal moments that are too large, or that the real one lacks, and can choose the wrong order."], "values": {"band_gap_eV": 0.0}, "structure": {"cell": {"a": 7.386, "c": 36.239}, "sites": [["Ag", "3a", 0, 0, -0.0002], ["Cu", "3a", 0, 0, 0.1253], ["Cu", "3a", 0, 0, 0.5009], ["Cu", "3a", 0, 0, 0.6259], ["Cr", "3a", 0, 0, 0.3125], ["Cr", "3a", 0, 0, 0.8134], ["Cr", "9b", 0.1669, 0.8331, 0.3978], ["Cr", "9b", 0.168, 0.832, 0.8952], ["Se", "3a", 0, 0, 0.1909], ["Se", "3a", 0, 0, 0.4355], ["Se", "3a", 0, 0, 0.6924], ["Se", "3a", 0, 0, 0.9303], ["Se", "9b", 0.1568, 0.8432, 0.2698], ["Se", "9b", 0.1572, 0.8428, 0.7708], ["Se", "9b", 0.1758, 0.8242, 0.5222], ["Se", "9b", 0.1843, 0.8157, 0.0242]], "relaxed_in": "r²SCAN", "starting_structure": "a guess, made by putting other elements into another crystal's structure, and relaxing or resizing it with learned potentials"}, "ground_state": {"method": "r²SCAN", "program": "dft", "energy_above_hull_meV_per_atom": 4, "band_gap_eV": 0.0, "magnetic_order": "ferromagnetic"}, "notes_on_the_results": {"notes": ["Neither spin has a gap at the Fermi level in HSE06.", "The remaining notes are on the crystal's structure and ground state.", "The ground state's Fermi level lies about 0.7 eV below a gap of about 0.5 eV, with 4 holes between them for every 28 atoms."]}, "run_times": {"this_property": ["HSE06 single point with band energies, 2 runs (28 atoms, 25 k-points, bands at 7 k-points, spin-polarised): 3.1 to 4.0 min each on 32 vCPUs (AMD EPYC).", "PBEsol+U single point, 6 runs (28 atoms, 4 k-points, spin-polarised): 14 to 32 s each on 4 vCPUs (AMD EPYC), summing to 2.5 min.", "PBEsol+U search for the lowest filling of the orbitals (28 atoms, 4 k-points, spin-polarised, light settings): 68 s on 4 vCPUs (AMD EPYC).", "Together these used 4.0 vCPU-hours."]}}